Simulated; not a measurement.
{"formula": "VW2B2", "space_group": "P4/mbm", "property": "electric field gradients and quadrupole couplings", "method": {"name": "r²SCAN", "program": "dft", "known_error": "In our tests on 74 crystals, 83 quadrupole couplings of various elements lay typically 10% from the measured ones, and within 25% four times in five, though small ones can be far off."}, "notes": ["The gradients are for atoms at rest. Vzz is the tensor's principal value of largest size. A coupling is the size of eQVzz/h, for the isotope's tabulated quadrupole moment Q (Stone, IAEA, INDC(NDS)-0833, 2021).", "Spin–orbit coupling is left out, which can move the gradients at and beside W. In our tests it moved some heavy elements' by next to nothing, and Bi's in Bi₂Se₃ by over half.", "We haven't compared a gradient at W with measurement, so the known error doesn't cover it."], "caution": "Some of these results are doubtful; see the notes after them.", "structure": {"cell": {"a": 5.872, "c": 3.135}, "sites": [["V", "2a", 0, 0, 0], ["W", "4h", 0.1777, 0.6777, 0.5], ["B", "4g", 0.3857, 0.8857, 0]], "relaxed_in": "r²SCAN", "starting_structure": "a calculated one from the Open Quantum Materials Database"}, "values": {"sites": {"V": {"Vzz_1e21_V_per_m2": -1.33, "asymmetry": 0.0, "isotope": "51V", "quadrupole_coupling_size_MHz": 1.67, "highest_NQR_line_MHz": 0.358}, "W": {"Vzz_1e21_V_per_m2": -6.61, "asymmetry": 0.2}, "B": {"Vzz_1e21_V_per_m2": 0.24, "asymmetry": 0.11, "Vzz_axis": "at right angles to c (towards a neighbouring B)", "isotope": "11B", "quadrupole_coupling_size_MHz": 0.239, "highest_NQR_line_MHz": 0.12}}}, "ground_state": {"method": "r²SCAN", "program": "dft", "energy_above_hull_meV_per_atom": 0, "magnetic_order": "none"}, "notes_on_the_results": {"notes": ["Among the atoms of B, Vzz lies along 2 different directions.", "By Löwdin's projections, B's p orbital along the axis of Vzz holds 0.87 electrons, and the two across it 0.95 each on average. These counts move charge from anions to cations, so they compare only between sites with like neighbours, and to about 0.03 electron. In our tests an imbalance of under 0.2 electron followed the gradient poorly.", "At V and W, a coarser mesh of k-points may change the gradient by up to a quarter, or by 0.04 × 10²¹ V/m² where it is small."]}, "run_times": {"this_property": ["r²SCAN single point with electric field gradients (10 atoms, 3,744 k-points): 12 s on 16 vCPUs (AMD EPYC).", "r²SCAN single point with electric field gradients (10 atoms, 1,664 k-points): 23 s on 4 vCPUs (AMD EPYC).", "r²SCAN single point (10 atoms, 784 k-points): 18 s on 4 vCPUs (AMD EPYC).", "Together these used 5.9 vCPU-minutes."]}}